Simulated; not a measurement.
{"formula": "K2Mn2Si3O9", "space_group": "Pc", "property": "electric field gradients and quadrupole couplings", "method": {"name": "r²SCAN+U (U = 1.7 eV on Mn)", "program": "dft", "known_error": "In our tests on 74 crystals, none a known magnet or with a U, 83 quadrupole couplings lay typically 10% from the measured ones, but small ones can be far off, and in four salts with nearly degenerate d orbitals Fe's Mössbauer splittings were mostly 1.6 to 3 times too large."}, "notes": ["The gradients are for atoms at rest. Vzz is the tensor's principal value of largest size. A coupling is the size of eQVzz/h, for the isotope's tabulated quadrupole moment Q (Stone, IAEA, INDC(NDS)-0833, 2021). A site's number counts its element's sites in the structure's order.", "The gradients are those of the magnetic state, whose order, uneven filling of the orbitals or slight distortion can give a site a gradient or an asymmetry that the structure's symmetry forbids. Where it makes a site's atoms differ, the largest is given. An NQR line leaves out the hyperfine field of that order, which would split it.", "The remaining notes are on the crystal's structure and ground state.", "In our tests on oxides of divalent Mn or Ni, the gap in r²SCAN with a U was mostly too narrow, by up to 1.8 eV.", "r²SCAN+U can choose the wrong magnetic order, or give one to a crystal that really has none."], "caution": "Some of these results are doubtful; see the notes after them.", "values": {"sites": {"K1": {"Vzz_1e21_V_per_m2": 1.0, "asymmetry": 0.77, "isotope": "39K", "quadrupole_coupling_size_MHz": 1.45, "highest_NQR_line_MHz": 0.795}, "K2": {"Vzz_1e21_V_per_m2": 3.11, "asymmetry": 0.72, "isotope": "39K", "quadrupole_coupling_size_MHz": 4.54, "highest_NQR_line_MHz": 2.46}, "Mn1": {"Vzz_1e21_V_per_m2": -3.2, "asymmetry": 0.76, "Vzz_axis": "at 88° to its shortest bond (to O)", "isotope": "55Mn", "quadrupole_coupling_size_MHz": 25.6, "highest_NQR_line_MHz": 7.04}, "Mn2": {"Vzz_1e21_V_per_m2": -2.21, "asymmetry": 0.5, "Vzz_axis": "at 88° to its shortest bond (to O)", "isotope": "55Mn", "quadrupole_coupling_size_MHz": 17.7, "highest_NQR_line_MHz": 5.08}, "Si1": {"Vzz_1e21_V_per_m2": 2.99, "asymmetry": 0.77}, "Si2": {"Vzz_1e21_V_per_m2": -3.42, "asymmetry": 0.95}, "Si3": {"Vzz_1e21_V_per_m2": -3.66, "asymmetry": 0.49}, "O1": {"Vzz_1e21_V_per_m2": 4.25, "asymmetry": 0.68, "isotope": "17O", "quadrupole_coupling_size_MHz": 2.63, "highest_NQR_line_MHz": 0.734}, "O2": {"Vzz_1e21_V_per_m2": 6.66, "asymmetry": 0.56, "isotope": "17O", "quadrupole_coupling_size_MHz": 4.12, "highest_NQR_line_MHz": 1.17}, "O3": {"Vzz_1e21_V_per_m2": 4.19, "asymmetry": 0.74, "isotope": "17O", "quadrupole_coupling_size_MHz": 2.6, "highest_NQR_line_MHz": 0.717}, "O4": {"Vzz_1e21_V_per_m2": 4.49, "asymmetry": 0.39, "isotope": "17O", "quadrupole_coupling_size_MHz": 2.78, "highest_NQR_line_MHz": 0.811}, "O5": {"Vzz_1e21_V_per_m2": 4.23, "asymmetry": 0.71, "isotope": "17O", "quadrupole_coupling_size_MHz": 2.62, "highest_NQR_line_MHz": 0.727}, "O6": {"Vzz_1e21_V_per_m2": 8.66, "asymmetry": 0.22, "isotope": "17O", "quadrupole_coupling_size_MHz": 5.36, "highest_NQR_line_MHz": 1.59}, "O7": {"Vzz_1e21_V_per_m2": 4.16, "asymmetry": 0.91, "isotope": "17O", "quadrupole_coupling_size_MHz": 2.58, "highest_NQR_line_MHz": 0.692}, "O8": {"Vzz_1e21_V_per_m2": 4.84, "asymmetry": 0.18, "isotope": "17O", "quadrupole_coupling_size_MHz": 2.99, "highest_NQR_line_MHz": 0.893}, "O9": {"Vzz_1e21_V_per_m2": 7.01, "asymmetry": 0.27, "isotope": "17O", "quadrupole_coupling_size_MHz": 4.34, "highest_NQR_line_MHz": 1.28}}}, "structure": {"cell": {"a": 6.402, "b": 6.967, "c": 11.745, "beta": 120.36}, "sites": [["K", "2a", 0, 0.1323, 0], ["K", "2a", 0.3911, 0.1486, 0.3713], ["Mn", "2a", 0.4298, 0.3394, 0.6745], ["Mn", "2a", 0.9018, 0.4166, 0.4057], ["Si", "2a", 0.4326, 0.3784, 0.9458], ["Si", "2a", 0.6735, 0.0743, 0.1755], ["Si", "2a", 0.9763, 0.2728, 0.7074], ["O", "2a", 0.0491, 0.3778, 0.6111], ["O", "2a", 0.231, 0.2178, 0.8456], ["O", "2a", 0.2941, 0.4664, 0.4856], ["O", "2a", 0.4308, 0.0418, 0.6397], ["O", "2a", 0.5566, 0.4717, 0.8692], ["O", "2a", 0.6249, 0.2489, 0.0705], ["O", "2a", 0.8069, 0.3839, 0.7497], ["O", "2a", 0.8182, 0.1496, 0.3248], ["O", "2a", 0.8519, 0.0636, 0.644]], "relaxed_in": "r²SCAN+U (U = 1.7 eV on Mn)", "starting_structure": "a calculated one from the Open Quantum Materials Database"}, "ground_state": {"method": "r²SCAN+U", "program": "dft", "energy_above_hull_meV_per_atom": 0, "magnetic_order": "antiferromagnetic"}, "notes_on_the_results": {"notes": ["By Löwdin's projections, Mn1's d orbitals hold 5.22 electrons, and dxy + dx²−y² − (dxz + dyz)/2 − dz² is −0.02, with z along the axis of Vzz; Mn2's d orbitals hold 5.22 electrons, and dxy + dx²−y² − (dxz + dyz)/2 − dz² is −0.01, with z along the axis of Vzz. These counts move charge from anions to cations, so they compare only between sites with like neighbours, and to about 0.03 electron. A positive imbalance makes Vzz more positive, but uneven p orbitals, which aren't counted, often outweigh it.", "Where the asymmetry is near 1, Vzz's sign and axis say little."]}, "run_times": {"this_property": ["r²SCAN+U single point with electric field gradients (32 atoms, 90 k-points, spin-polarised): 2.2 min on 16 vCPUs (Intel Xeon).", "r²SCAN+U single point (32 atoms, 90 k-points, spin-polarised): 78 s on 16 vCPUs (AMD EPYC).", "Together these used 57 vCPU-minutes."]}}